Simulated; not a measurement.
{"formula": "NaPF6", "space_group": "Fm-3m", "property": "Seebeck coefficient against doping and temperature", "of": {"carriers": "electrons"}, "method": {"name": "Boltzmann equation at a constant relaxation time, on r²SCAN's bands with spin–orbit coupling", "program": "The DFT code and BoltzTraP2 26.3.1", "known_error": "In our only tests with gaps over 1 eV in r²SCAN, on three oxides and TiCoSb, whose gaps reach 2.2 eV, it fell short of all 14 measured coefficients, typically by a third."}, "notes": ["BoltzTraP2 interpolated the bands from 32 k-points that symmetry leaves distinct, and misses further points near the edges by about 1 meV.", "Each mass is that of one parabolic band with as many electrons and the same conductivity or Seebeck coefficient.", "While one sign of carrier conducts, the coefficient depends on how the relaxation time changes with energy, and not on its length. The second set of values has scattering in proportion to the density of states, which in doped crystals missed measurements by more, nearly always falling short, and sometimes had the wrong sign.", "The highest power factor is sought among the dopings of 10¹⁷ to 10²¹ per cm³ that give the coefficient the carriers' own sign, and leave the Fermi level within 0.5 eV of the gap.", "Doping only moves the Fermi level in the static crystal's bands, which is crude at 10²¹ per cm³. Phonon drag and polarons are left out, and whether the crystal can be so doped or so heated isn't calculated.", "The remaining notes are on the crystal's structure and ground state.", "A real form can lie above another if it is made at high pressure or temperature. DFT can also misrank two forms, as r²SCAN puts rutile above anatase, and hcp Co above bcc.", "The gap of a halide in r²SCAN is typically 25 to 35% too narrow, by our tests."], "caution": "Some of these results are doubtful; see the notes after them.", "values": {"net_doping_per_cm3": [1e+18, 1e+19, 1e+20, 1e+21], "seebeck_coefficient_microvolt_per_K": {"300 K": [-438, -245, -86, null], "600 K": [-528, -331, -150, null], "900 K": [-581, -384, -195, null]}, "seebeck_coefficient_with_scattering_by_density_of_states_microvolt_per_K": {"300 K": [-389, -201, -60, null], "600 K": [-481, -286, -113, null], "900 K": [-534, -337, -153, null]}, "conductivity_over_relaxation_time_1e18_per_ohm_m_s": {"300 K": [0.043, 0.43, 4.2, null], "600 K": [0.042, 0.42, 4.2, null], "900 K": [0.042, 0.42, 4.1, null]}, "fermi_level_above_the_conduction_band_bottom_eV": {"300 K": [-0.07, 0.0, 0.12, null], "600 K": [-0.19, -0.06, 0.1, null], "900 K": [-0.33, -0.15, 0.06, null]}, "conductivity_mass_in_electron_masses": {"300 K": [0.66, 0.66, 0.67, null], "600 K": [0.67, 0.67, 0.68, null], "900 K": [0.68, 0.68, 0.68, null]}, "seebeck_mass_in_electron_masses": {"300 K": [0.65, 0.65, 0.65, null], "600 K": [0.65, 0.65, 0.66, null], "900 K": [0.66, 0.66, 0.66, null]}, "highest_power_factor_over_relaxation_time_1e10_W_per_m_K2_s": {"300 K": 3.4, "600 K": 9.5, "900 K": 17}, "doping_at_that_power_factor_per_cm3": {"300 K": 5e+19, "600 K": 1e+20, "900 K": 2e+20}, "seebeck_coefficient_at_that_power_factor_microvolt_per_K": {"300 K": -131, "600 K": -132, "900 K": -132}, "gap_of_these_bands_eV": 8.39}, "structure": {"cell": {"a": 7.759}, "sites": [["Na", "4a", 0, 0, 0], ["P", "4b", 0.5, 0.5, 0.5], ["F", "24e", 0.292, 0, 0]], "relaxed_in": "r²SCAN", "starting_structure": "a measured one from the Crystallography Open Database"}, "ground_state": {"method": "r²SCAN", "program": "dft", "energy_above_hull_meV_per_atom": 8, "magnetic_order": "none"}, "notes_on_the_results": {"notes": ["The bands have a gap of 8.39 eV, against a gap of 8.40 eV without spin–orbit coupling.", "Within 0.3 eV of their bottom, the conduction bands have minima at Γ (one valley).", "A null Seebeck coefficient at one doping is where the Fermi level would lie over 0.5 eV beyond the gap, which wasn't calculated.", "The remaining notes are on the crystal's structure and ground state.", "Its volume ends 6% larger than in the measured structure from which it began, which is beyond the usual error.", "The crystal lies 8 meV per atom above another structure of this formula, one built by analogy with a form of NaAsF₆, in space group R-3."]}, "run_times": {"this_property": ["r²SCAN+SOC single point with band energies, 2 runs (8 atoms, 5×5×5 k-mesh): 6 s (bands at 20 k-points) and 7 s (bands at 2 k-points) on 4 vCPUs (AMD EPYC).", "r²SCAN+SOC single point with band energies (8 atoms, 5×5×5 k-mesh, bands at 38 k-points): 7 s on 16 vCPUs (AMD EPYC).", "BoltzTraP2, band interpolation and Boltzmann transport (8 atoms, 10 bands, 32 irreducible k-points): 6 s on 4 vCPUs (AMD EPYC).", "BoltzTraP2, band interpolation and search for valleys (8 atoms, 10 bands, 32 irreducible k-points): 2 s on 4 vCPUs (AMD EPYC).", "Together these used 3.3 vCPU-minutes."]}}